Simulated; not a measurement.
{"material": "amorphous Si₄O₅N₂", "defect": "Cu in place of Si", "method": "These results are calculated by density functional theory, in the hybrid HSE06 unless a key names another functional. The film is modelled by 6 periodic cells, with no surface, which were chosen from 32 for a low energy, a wide gap and few dangling bonds. First learned NEP potentials quenched them from the melt at about 4 K/ps and a chosen density, with springs against gas molecules, and the learned PET-MAD-S 1.6 annealed those. r²SCAN then aged each by keeping whichever of over 100 local disturbances lowered it, and r²SCAN+rVV10 relaxed it to zero stress. Plain r²SCAN then relaxed its atoms once more. Each site is a random Si atom of a cell. The film only relaxes about the defect, and isn't melted or annealed with it, so an impurity that was there during growth may be bonded otherwise. Our plane-wave PAW DFT code relaxed each charge at fixed volume and spin, first in r²SCAN (500 eV) from distorted starts and from the neighbouring charges' structures, and then in HSE06 (450 eV) from the best of those, at the k-point (¼, ¼, ¼), with Γ too for the band edges. Spin–orbit coupling and zero-point motion are left out. Charged cells have Kumagai and Oba's correction, and vertical levels that of Gake et al., both in our own code, with the film's dielectric constants from perturbation theory in r²SCAN, at Γ in one to three of its cells.", "known_error": "In our tests, mostly on vacancies, H and main-group guests in oxides and nitrides, a site's thermodynamic level in HSE06 moved by 0.05 eV in VASP at the same structures (root mean square), by 0.2 in a cell four times as large, and by 0.2 with 60% more starts, which moved a mean of six sites by 0.1. Most hardly moved, and a few by 1 eV or more. Those starts moved HSE06's vertical levels by 0.4 eV, and formation energies in both HSE06 and r²SCAN by 0.2, apart from two sites in Si₃N₄. Where we compared them, HSE06's gaps of such cells lay from about 1.5 eV under measured ones (SiO₂ and AlN) to about 1 over (Nb₂O₅), so whether a level near an edge is in a real film's gap isn't settled.", "check_against_measurements": "We found no measured level of an identified defect in an amorphous nitride. In HSE06, eleven vertical levels in amorphous oxides were 0.9 eV from measured absorption, photoemission and detrapping energies (root mean square), which misses our bar of 0.6, though an absorption also has the attraction that these leave out. The error in a change was 1.2 eV, against 2.1 for predicting none. HSE06's thermodynamic levels in two silicate glasses failed against redox potentials in melts: under 80% of pairs were in order, and changes were worse than predicting none. A melt compensates each charge and these cells don't, and the errors follow the defect's charge, by about 1 eV for each unit.", "warnings": ["Some of these results are doubtful; see the notes after them."], "definitions": "A level is the Fermi level at which two relaxed charges are equal in energy, whatever barrier lies between them. A vertical level keeps the atoms of its first charge, and has no attraction between electron and hole. Each method's edges are its own highest filled and lowest empty levels of the same cell with nothing added. They can be tail states, and they and the film's own traps can lie on the miscoordinated atoms that a fast quench leaves. U is the level at which a charge gains an electron less that at which it loses one. It is given only at sites where every carrier is on or beside the defect, and the spin on the Cu changes in both steps with no bond between anions made or broken, so its mean needn't be the difference of the mean levels. A carrier counts as spread if under about half of it lies in a sphere of 15 atoms' volume. So small a cell can't hold a shallow, hydrogen-like state. A state with no unpaired electron is spin-restricted. Each method has its own state of each charge, which is the lowest that it found, except that one with a spread carrier has to be 0.7 eV lower to count, and one with a carrier trapped elsewhere 0.5 eV. Charges that weren't tried can be lower, as the film itself can trap further carriers. A bond is any contact within 0.45 Å of the covalent radii's sum that no third atom bridges at over 80°. Formation energies have the Fermi level at the method's own valence edge, and exchange atoms with fcc Cu and Si. They leave out what the glass itself gained, where undoing the defect shows a gain. If the Cu held all the change, its formal valence would be the charge plus 4. An atom's spin or share is that in its Voronoi cell.", "charges_tried": ["0", "−1", "−2"], "charges_left_out_as_too_large_for_the_cell": ["−3"], "site": "6 of 6", "place_angstrom": [11.46, 4.39, -0.17], "bonds_of_the_Si_that_was_there_in_r2scan": "O at 1.62, O at 1.62, O at 1.62, O at 1.67 Å", "the_host_cells_atoms_by_number_of_bonds_in_r2scan": {"N": {"2": 1, "3": 19}, "O": {"2": 50}, "Si": {"3": 1, "4": 39}}, "structure_before_relaxing_made_from_the_r2scan_host": {"lattice_angstrom": [[11.639, 0.125, -0.219], [0.125, 11.409, -0.137], [-0.219, -0.137, 11.221]], "positions_angstrom": {"N1": [8.12, 10.41, 4.03], "N2": [9.36, 0.56, 6.52], "N3": [5.11, 6.68, 9.82], "N4": [4.92, 9.62, 1.82], "N5": [10.39, 4.58, 4.05], "N6": [7.69, 3.04, 0.42], "N7": [8.94, 5.2, 1.93], "N8": [-0.1, 7.8, 9.24], "N9": [3.77, 2.01, 8.81], "N10": [6.03, 2.82, 7.15], "N11": [2.62, 10.43, 1.35], "N12": [6.72, 1.04, 2.52], "N13": [0.15, 7.5, 0.45], "N14": [10.82, 1.34, 8.37], "N15": [5.14, 2.8, 1.83], "N16": [5.77, 8.65, 4.25], "N17": [9.09, 8.79, 10.3], "N18": [6.52, 9.17, 8.76], "N19": [7.24, 10.09, 6.27], "N20": [10.32, 3.21, 6.05], "O21": [1.63, 0.79, 9.92], "O22": [9.0, 10.52, 8.47], "O23": [10.14, 2.74, 1.54], "O24": [1.78, 6.83, 2.58], "O25": [3.99, 0.15, 11.02], "O26": [11.39, 1.98, 3.76], "O27": [6.8, 8.66, 0.02], "O28": [10.94, 6.97, 2.81], "O29": [6.47, 1.94, 9.36], "O30": [1.51, 8.33, 7.02], "O31": [6.81, 4.61, 9.1], "O32": [7.72, 3.83, 5.15], "O33": [6.71, 7.11, 2.31], "O34": [9.65, 4.24, 10.77], "O35": [1.25, 3.5, 5.06], "O36": [3.26, 4.7, 9.05], "O37": [4.26, 7.05, 2.67], "O38": [3.21, 3.71, 6.64], "O39": [8.88, 7.87, 1.41], "O40": [0.13, 2.66, 10.81], "O41": [3.54, 6.96, 7.78], "O42": [3.2, 2.75, 0.05], "O43": [8.24, 10.43, 1.23], "O44": [1.72, 5.82, 6.23], "O45": [9.09, 5.71, 6.29], "O46": [4.17, 9.08, 10.32], "O47": [1.31, 2.94, 8.44], "O48": [11.62, 4.85, 1.42], "O49": [5.34, 0.11, 7.84], "O50": [7.44, 6.06, 0.03], "O51": [4.67, 9.39, 6.62], "O52": [8.29, 7.85, 5.11], "O53": [3.16, 5.06, 4.18], "O54": [0.12, 10.09, -0.1], "O55": [5.31, 2.63, 4.48], "O56": [4.01, 0.62, 3.23], "O57": [0.45, 9.22, 2.4], "O58": [0.14, 0.42, 1.9], "O59": [3.25, 4.86, 1.61], "O60": [8.62, 7.87, 7.78], "O61": [3.39, 7.6, 5.29], "O62": [9.38, 0.69, 2.84], "O63": [10.71, 7.83, 6.32], "O64": [7.2, 1.27, 5.3], "O65": [5.22, 4.52, -0.13], "O66": [11.38, 10.12, 7.49], "O67": [0.38, 5.12, 10.25], "O68": [3.37, 9.87, 4.19], "O69": [2.34, 6.84, 10.17], "O70": [8.63, 2.96, 8.0], "Si71": [0.51, 1.89, 9.44], "Si72": [4.17, 3.78, 0.84], "Si73": [3.1, 5.95, 2.8], "Si74": [10.68, 1.49, 2.4], "Si75": [2.38, 4.53, 5.5], "Si76": [6.56, 2.73, 5.54], "Si77": [10.83, 8.68, 10.42], "Si78": [4.06, 10.2, 0.36], "Si79": [3.13, 1.33, 10.28], "Si80": [7.97, 6.51, 1.48], "Si81": [9.78, 2.12, 7.2], "Si82": [5.96, 10.03, 7.37], "Si83": [7.32, 9.12, 4.83], "Si84": [7.12, 3.17, 8.47], "Si85": [9.25, 4.4, 5.37], "Si86": [10.52, 5.41, 2.57], "Si87": [3.54, 6.28, 9.24], "Si88": [11.34, 3.29, 4.67], "Si89": [5.46, 8.11, 2.62], "Si90": [0.43, 7.6, 2.13], "Si91": [8.14, 11.36, 5.52], "Si92": [6.05, 5.34, 10.33], "Si93": [9.06, 3.79, 0.85], "Si94": [4.32, 8.9, 5.12], "Si95": [8.29, 9.09, 8.79], "Si96": [2.52, 7.18, 6.57], "Si97": [2.87, 3.36, 8.21], "Si98": [8.32, 9.03, 0.45], "Si99": [0.73, 6.69, 10.3], "Si100": [0.03, 8.41, 7.64], "Si101": [8.13, 11.3, 2.59], "Si102": [9.18, 7.32, 6.36], "Si103": [0.88, 10.41, 1.33], "Si104": [5.59, 8.34, 9.97], "Si105": [10.26, 11.23, 7.73], "Si106": [6.69, 2.3, 1.39], "Si107": [5.2, 1.7, 3.16], "Si108": [5.31, 1.65, 8.22], "Si109": [3.7, 10.49, 2.74], "Cu110": [11.46, 4.39, -0.17]}}, "gap_in_hse06_ev": 5.7, "gap_in_r2scan_ev": 4.69, "levels": [{"charges": "0/−1", "above_valence_edge_in_hse06_ev": 1.53, "below_conduction_edge_in_hse06_ev": 4.17, "above_valence_edge_in_r2scan_ev": 0.82, "notes_on_hse06": ["Here a carrier lies mainly on the film's atoms beyond the defect's first neighbours at charge 0, in a trap that the film has anyway or that the defect made."]}, {"charges": "−1/−2", "above_valence_edge_in_hse06_ev": 1.84, "below_conduction_edge_in_hse06_ev": 3.86, "above_valence_edge_in_r2scan_ev": 1.81}], "vertical_levels": [{"from_charge": "−1", "to_charge": "−2", "above_valence_edge_in_hse06_ev": 4.21, "below_conduction_edge_in_hse06_ev": 1.49}], "states_in_hse06": [{"charge": "0", "unpaired_electrons": 3, "carriers": "some trapped elsewhere in the film", "lowest_of_the_charges_tried_at_fermi_levels": "below 1.53 eV", "formation_energy_in_r2scan_ev": 9.44, "bonds_of_the_added_Cu": "O at 1.72, O at 1.74, O at 1.74 Å", "atoms_with_most_spin": [{"atom": "Cu110", "spin": 0.94}, {"atom": "N5", "spin": 0.82, "from_the_added_atom_angstrom": 5.8, "bonds": "Si at 1.72, Si at 1.75, Si at 2.04 Å"}, {"atom": "O34", "spin": 0.37, "from_the_added_atom_angstrom": 1.7, "bonds": "Si at 1.64, Cu at 1.72 Å"}, {"atom": "O40", "spin": 0.31, "from_the_added_atom_angstrom": 1.7, "bonds": "Si at 1.61, Cu at 1.74 Å"}], "other_minima": [{"uncorrected_energy_over_this_in_hse06_ev": 0.03, "unpaired_electrons": 1}, {"uncorrected_energy_over_this_in_hse06_ev": 0.42, "unpaired_electrons": 3}, {"uncorrected_energy_over_this_in_hse06_ev": 0.49, "unpaired_electrons": 1}], "unpaired_electrons_tried_in_either_method": [1, 3], "starts": {"HSE06": 9, "r²SCAN": 30}, "largest_force_ev_per_angstrom": 0.012, "relaxed_positions_of_atoms_that_moved_over_0.15_angstrom": {"N2": [9.28, 0.66, 6.36], "N5": [9.45, 5.92, 4.79], "N6": [7.9, 3.05, 0.69], "N7": [8.99, 5.28, 2.13], "N8": [-0.01, 8.08, 9.21], "N14": [10.92, 1.33, 8.03], "N19": [7.16, 10.21, 6.23], "N20": [10.15, 3.45, 5.88], "O21": [1.68, 0.73, 9.77], "O22": [9.03, 10.67, 8.44], "O23": [10.46, 2.92, 1.6], "O24": [1.74, 6.72, 2.46], "O26": [11.27, 1.97, 3.9], "O32": [7.45, 3.97, 5.33], "O34": [9.52, 4.44, 10.86], "O35": [1.25, 3.36, 5.37], "O38": [3.36, 3.77, 6.65], "O40": [0.06, 2.53, 10.51], "O45": [8.66, 5.71, 7.02], "O47": [1.41, 2.9, 8.29], "O48": [11.23, 4.6, 3.6], "O49": [5.3, 0.07, 7.99], "O50": [7.39, 5.95, 0.15], "O52": [8.17, 7.89, 5.23], "O58": [0.23, 0.45, 2.04], "O60": [8.8, 8.12, 7.7], "O62": [9.36, 0.79, 2.65], "O63": [10.75, 7.52, 6.37], "O66": [11.19, 10.07, 7.09], "O67": [0.34, 5.41, 9.57], "Si71": [0.58, 1.8, 9.18], "Si76": [6.4, 2.74, 5.59], "Si81": [9.78, 2.18, 7.0], "Si85": [8.86, 4.62, 5.82], "Si86": [10.19, 5.77, 3.24], "Si93": [9.26, 3.89, 1.05], "Si99": [0.75, 6.84, 10.16], "Si105": [10.22, 11.26, 7.49], "Cu110": [11.29, 4.41, -1.08]}}, {"charge": "−1", "unpaired_electrons": 2, "carriers": "on or beside the defect", "lowest_of_the_charges_tried_at_fermi_levels": "above 1.53 eV and below 1.84 eV", "formation_energy_in_r2scan_ev": 10.26, "correction_included_in_hse06_ev": 0.31, "bonds_of_the_added_Cu": "O at 1.80, O at 1.83, O at 1.86, O at 1.88 Å", "atoms_with_most_spin": [{"atom": "Cu110", "spin": 1.07}, {"atom": "O34", "spin": 0.35, "from_the_added_atom_angstrom": 1.9, "bonds": "Si at 1.61, Cu at 1.86 Å"}, {"atom": "O40", "spin": 0.21, "from_the_added_atom_angstrom": 1.8, "bonds": "Si at 1.58, Cu at 1.80 Å"}, {"atom": "O67", "spin": 0.17, "from_the_added_atom_angstrom": 1.8, "bonds": "Si at 1.58, Cu at 1.83 Å"}], "other_minima": [{"uncorrected_energy_over_this_in_hse06_ev": -0.38, "unpaired_electrons": 2, "carriers": "some trapped elsewhere in the film"}], "unpaired_electrons_tried_in_either_method": [0, 2], "starts": {"HSE06": 2, "r²SCAN": 24}, "largest_force_ev_per_angstrom": 0.037, "relaxed_positions_of_atoms_that_moved_over_0.15_angstrom": {"N5": [10.33, 4.68, 4.18], "N14": [10.86, 1.26, 8.25], "O40": [0.09, 2.47, 10.71], "O45": [8.93, 5.7, 6.38], "O48": [11.66, 4.89, 1.76], "O63": [10.71, 7.68, 6.34], "O66": [11.29, 10.05, 7.31], "O67": [0.49, 5.12, 10.02], "Si86": [10.5, 5.5, 2.7], "Cu110": [11.68, 4.38, -0.04]}}, {"charge": "−2", "unpaired_electrons": 1, "carriers": "on or beside the defect", "lowest_of_the_charges_tried_at_fermi_levels": "above 1.84 eV", "formation_energy_in_r2scan_ev": 12.06, "correction_included_in_hse06_ev": 1.16, "bonds_of_the_added_Cu": "O at 1.76, O at 1.82, O at 1.83 Å", "atoms_with_most_spin": [{"atom": "Cu110", "spin": 0.74}], "other_minima": [{"uncorrected_energy_over_this_in_hse06_ev": 1.24, "unpaired_electrons": 1}], "unpaired_electrons_tried_in_either_method": [1], "starts": {"HSE06": 2, "r²SCAN": 20}, "largest_force_ev_per_angstrom": 0.039, "relaxed_positions_of_atoms_that_moved_over_0.15_angstrom": {"N2": [9.28, 0.66, 6.37], "N5": [9.43, 5.96, 4.83], "N6": [7.93, 3.04, 0.69], "N7": [8.95, 5.23, 2.2], "N8": [0.01, 8.14, 9.19], "N14": [10.93, 1.34, 8.01], "N19": [7.1, 10.29, 6.23], "N20": [10.12, 3.43, 5.88], "O23": [10.45, 2.88, 1.61], "O24": [1.75, 6.71, 2.45], "O26": [11.28, 1.94, 3.91], "O32": [7.44, 4.0, 5.37], "O34": [9.55, 4.57, 10.96], "O35": [1.23, 3.37, 5.37], "O38": [3.34, 3.79, 6.66], "O40": [-0.07, 2.63, 10.48], "O45": [8.68, 5.7, 7.06], "O47": [1.41, 2.91, 8.29], "O48": [11.21, 4.55, 3.55], "O49": [5.25, 0.06, 8.07], "O50": [7.34, 5.96, 0.2], "O52": [8.14, 7.98, 5.28], "O58": [0.24, 0.41, 2.09], "O60": [8.85, 8.09, 7.66], "O62": [9.37, 0.75, 2.66], "O63": [10.78, 7.58, 6.32], "O64": [7.19, 1.42, 5.17], "O66": [11.23, 10.11, 7.05], "O67": [0.52, 5.48, 9.34], "O69": [2.43, 6.97, 10.22], "Si71": [0.52, 1.89, 9.24], "Si76": [6.42, 2.76, 5.6], "Si81": [9.78, 2.19, 7.01], "Si85": [8.89, 4.7, 5.78], "Si86": [10.13, 5.75, 3.35], "Si91": [8.05, 11.48, 5.44], "Si93": [9.3, 3.92, 1.02], "Si99": [0.8, 6.84, 10.07], "Si102": [9.19, 7.12, 6.26], "Si105": [10.24, 11.27, 7.49], "Si108": [5.34, 1.61, 8.37], "Cu110": [11.25, 4.63, -1.21]}}], "notes_on_the_results": {"warnings": ["HSE06 often shares a hole between two O in silica, as at five of our six sites of Al there, where spin resonance finds it on one."]}}